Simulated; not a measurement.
{"formula": "SrLaPSe", "space_group": "R3m", "property": "relaxed structure and formation energy", "method": {"name": "r²SCAN+rVV10", "program": "dft"}, "notes": ["A learned potential took the relaxation's first steps, and DFT finished it. No distortion of lower symmetry was looked for, except any that an order of spins or orbitals brings, so the crystal may be unstable against one.", "The hull is built from a list of measured and predicted phases of these elements, in the same method. Most of those were relaxed by a learned potential and then loosely by DFT, which in a few left the potential's cell as it was.", "Our list of phases has no other structure of this formula, so none was compared.", "The gap in r²SCAN+rVV10 is typically 20 to 30% too narrow, by our tests."], "structure": {"cell": {"a": 4.346, "c": 21.43}, "sites": [["Sr", "3a", 0, 0, 0], ["La", "3a", 0, 0, 0.4901], ["P", "3a", 0, 0, 0.7523], ["Se", "3a", 0, 0, 0.2444]], "relaxed_in": "r²SCAN+rVV10", "before_relaxation": {"source": "a calculated one from the Alexandria database", "space_group": "R3m", "cell": {"a": 4.363, "c": 21.55}, "sites": [["Sr", "3a", 0, 0, 0], ["La", "3a", 0, 0, 0.4895], ["P", "3a", 0, 0, 0.7522], ["Se", "3a", 0, 0, 0.2434]]}}, "values": {"formation_energy_eV_per_atom": -2.039, "energy_above_hull_meV_per_atom": 65, "cohesive_energy_eV_per_atom": 5.14, "band_gap_eV": 1.26, "gap_is_direct": false, "least_direct_gap_eV": 1.48, "density_g_per_cm3": 4.78, "volume_Å3_per_atom": 29.21, "magnetic_order": "none", "dimensions_of_bonding": 3, "is_polar": true, "nearest_neighbours_Å": {"La–P": 2.94, "Sr–P": 3.11, "La–Se": 3.13}, "neighbours": {"Sr": "3 P at 3.11 Å and 3 Se at 3.15 Å [SrP₃Se₃ octahedron]", "La": "3 P at 2.94 Å and 3 Se at 3.13 Å [LaP₃Se₃ octahedron, angles 88 to 95°]", "P": "3 La at 2.94 Å and 3 Sr at 3.11 Å", "Se": "3 La at 3.13 Å and 3 Sr at 3.15 Å"}, "lowest_mixture_of_other_formulas": [{"formula": "LaP", "space_group": "Fm-3m", "share_of_atoms": 0.5, "formation_energy_eV_per_atom": -1.819, "structure_is_from": "the Materials Project"}, {"formula": "SrSe", "space_group": "Fm-3m", "share_of_atoms": 0.5, "formation_energy_eV_per_atom": -2.388, "structure_is_from": "the Materials Project"}], "energy_above_that_mixture_meV_per_atom": 65}, "notes_on_the_results": {"notes": ["Through its 3 P and 3 Se, Sr shares edges with 6 Sr and 6 La, and corners with 6 La. Through its 3 P and 3 Se, La shares edges with 6 Sr and 6 La, and corners with 6 Sr.", "The formation energy is relative to fcc Sr (ferromagnetic in r²SCAN+rVV10, unlike the real metal; the moments lower that metal by about 8 meV per Sr atom), double hcp La, black P (measured enthalpies usually start from red P or else from white P, which lies higher) and trigonal Se.", "No moments survive from a start with parallel spins.", "The band gap is indirect, from Γ to the zone-boundary point k = (0, 0.5, 1). The least direct gap lies at the zone-boundary point k = (0, 0.5, 1). Here k is in the reciprocal axes of the conventional cell."], "on_the_method": {"known_error": "On compounds with a large volume per atom in our tests, it missed measured formation enthalpies by 0.06 eV per atom and volumes by 1.7% on average. Its competing phases and elements may have used any of our builds. Put on one zero, their energies agreed within 0.13 meV per atom in nine of ten, but about one magnetic run in fifty ended in another state."}}, "run_times": {"relaxation_and_ground_state": ["The learned potential PET-MAD, first guess at the structure, which DFT may not use (4 atoms): 10 s on 4 vCPUs (AMD EPYC).", "r²SCAN+rVV10 single point, 2 runs (4 atoms): 10 s (108 k-points, spin-polarised) and 11 s (392 k-points) on 4 vCPUs (AMD EPYC).", "r²SCAN+rVV10 relaxation (4 atoms, 108 k-points, 5 steps): 11 s on 4 vCPUs (AMD EPYC).", "r²SCAN+rVV10 single point with band energies, 2 runs (4 atoms, 108 k-points): 6 s (bands at 8 k-points) and 9 s (bands at 68 k-points) on 4 vCPUs (AMD EPYC).", "Together these used 3.8 vCPU-minutes."]}}